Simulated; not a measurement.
{"property": "cleavage", "host": "Bi", "host_structure": "A7", "plane": "(0 1 -1 2)", "series": ["The cleavage of A7 Bi", "The cleavage of A7 crystals on (0 1 -1 2)"], "definition": "The work of separation is the energy to part the crystal at a cut, per unit area, and so is the sum of the two new faces' energies. The rigid one moves the two sides apart with no atom relaxed, and the traction is its slope with the opening. The cut is the one with the lowest relaxed work that was found in the plane's own cell, and the lowest work also counts any wider cell that was searched. Griffith's toughness is the stress intensity at which a sharp mode-I crack on this plane releases the lowest work, by anisotropic elasticity in plane strain. It is given as a range over the directions of the crack's front. It leaves out lattice trapping and plastic flow, so a ductile metal's real toughness is far higher. The z axis is the plane's normal, so a slab's upper face is (0 1 -1 2).", "method": "r²SCAN in VASP 6.6.1 (a patched build), on 10 atoms that are 16.6 Å thick, in a cell of 4.53 × 4.90 Å, with about 12.5 Å of vacuum once they're apart. The learned potential PET-MAD ranked 3 cuts of the plane's own cell, and searched the lowest for other forms, in 36 relaxations from shakes and bursts of heat. It searched 3 doubled cells and the 2×2 one likewise, for reconstructions and stepped cuts, in 499 more. r²SCAN then relaxed the starts that are listed, and every value and structure here is DFT's. No atom was added or removed, and a reconstruction of a longer period would be missed. Proposed forms in which a layer peels off, or a whole dense plane of a clean face slides onto other sites, were left out, since in a metastable crystal they begin another phase. The slab's middle, with 2 of its atoms, was held as in the crystal. The rest was relaxed on 48 k-points, and the energy is on 144 k-points, with Methfessel–Paxton smearing of 0.16 eV and, where its faces differ, a dipole correction. A relaxation had that only if the slab has a gap and its two vacuum levels differ by over 1 eV. The closed cell has the same points in the plane, and its cut was opened by lengthening its third vector, with fewer points along that as it opens, which can move the curve's tail by up to 3% of the work. All values are from plane waves to 600 eV and the PAW dataset Bi_d_GW. Stresses were corrected for the basis's Pulay stress. The clean cells were run without spin. PBEsol, RPBE and r²SCAN+rVV10 repeated the key energies, and the traction at r²SCAN's peak, as single points on its structures, strained to their own lattices, but for r²SCAN+rVV10, which is on r²SCAN's. The other functionals had the starting moments of r²SCAN's magnetic states, and tried no others. Bader's charges are from critic2. Neighbours are listed out to 3.75 Å, or to 1.22 times the nearest one's distance if that is more, and gaps are those on the k-mesh. There is no spin–orbit coupling, zero-point motion or temperature.", "known_errors": "The main method missed its check against published measurements, most of them taken from abstracts or at second hand: Griffith's toughness was off by 64% (1.3 MPa√m) at the median of 12 measured planes of metallic crystals, and too low in 9, as plastic flow adds to the real one, and the order was right in 60% of the pairs whose measurements differ by over 30%. The plane of lowest toughness was one that is seen to cleave most readily in 36 of 47 crystals. In a sample of planes, a finer k-mesh or a thicker slab moved the work by under 1%, but by 3% where a face reconstructs deeply. Single points in a second code, our DFT code, on the same structures gave most works within 2%, and all within about 4%. With dispersion a slab still attracts its images: twice the vacuum raised such functionals' works by up to 0.013 J/m², which is 3% of a layered crystal's. A harder search of the wider cells was then added wherever a wider form competes, except in metallic elements, but such a plane may have a still lower one. The traction is that of the cut of the lowest rigid work, and on the learned potential another cut's peak is over 10% lower in 4% of planes.", "doubts": ["Some of these results are doubtful; see the notes after them."], "rigid_work_of_separation_J_per_m2": {"r2SCAN": 0.935, "PBEsol": 0.908, "RPBE": 0.667, "r2SCAN+rVV10": 1.185}, "relaxed_work_of_separation_J_per_m2": {"r2SCAN": 0.582, "PBEsol": 0.668, "RPBE": 0.337, "r2SCAN+rVV10": 0.801}, "agreement_on_the_lowest_work": "The methods span 0.464 J/m², or 78% of their mean size.", "peak_traction_GPa": {"r2SCAN": 6.62, "PBEsol": 6.71, "RPBE": 5.12, "r2SCAN+rVV10": 7.35}, "agreement_on_the_traction": "The methods span 2.23 GPa, or 35% of their mean size.", "opening_at_the_peak_r2SCAN_ang": 0.55, "Griffith_toughness_r2SCAN_MPa_sqrt_m": [0.143, 0.152], "stiffness_along_the_normal_r2SCAN_GPa": 63, "cut": {"bonds_broken_in_the_cell": "1 Bi–Bi of 3.07 Å, 1 Bi–Bi of 3.64 Å", "outermost_atoms": "1 Bi on both faces", "gap_between_its_atomic_planes_ang": 3.07, "bonds_broken_per_nm2": 9.0, "rigid_work_per_broken_bond_r2SCAN_eV": 0.65}, "perfect_crystal_r2SCAN": {"space_group": "R-3m (166)", "conventional_cell_to_which_the_indices_refer": {"a_ang": 4.531, "c_ang": 12.426, "gamma": 120.0}, "atoms": [{"element": "Bi", "neighbours_ang": "3 Bi at 3.071, 3 Bi at 3.642", "bader_charge_e": 0.0}]}, "rigid_opening_r2SCAN": {"columns": ["opening_ang", "energy_J_per_m2", "traction_GPa"], "rows": ["0 | 0.0 | -0.02", "0.15 | 0.03 | 3.73", "0.3 | 0.103 | 5.69", "0.45 | 0.195 | 6.5", "0.55 | 0.261 | 6.62", "0.6 | 0.294 | 6.59", "0.8 | 0.421 | 6.09", "1.05 | 0.56 | 5.0", "1.4 | 0.705 | 3.36", "1.9 | 0.827 | 1.68", "2.6 | 0.9 | 0.55", "3.6 | 0.928 | 0.12", "apart | 0.935 | –"]}, "starts_on_the_coarser_mesh_r2SCAN": [{"start": "the rigid cut", "work_J_per_m2": 0.58, "ended": "as the one given"}, {"start": "a shake of the best", "work_J_per_m2": 0.58}], "relaxed_slab_r2SCAN": {"work_function_eV": 4.07, "outermost_atoms_of_either_face": [{"element": "Bi", "depth_ang": 0.0, "moved_outwards_ang": -0.31, "moved_sideways_ang": 0.62, "neighbours_ang": "2 Bi at 3.030, 1 Bi at 3.104, 2 Bi at 3.675", "bader_charge_e": -0.01}, {"element": "Bi", "depth_ang": 0.13, "moved_outwards_ang": -0.19, "moved_sideways_ang": 0.67, "neighbours_ang": "2 Bi at 3.030, 1 Bi at 3.099, 2 Bi at 3.675", "bader_charge_e": -0.02}], "structure": {"cell_ang": [[4.531, 0.0, 0.0], [0.0, 4.899, 0.0], [0.0, 0.0, 26.0]], "atoms_ang": ["Bi 2.265 0.958 6.557", "Bi 0.000 8.747 6.691", "Bi 4.531 -1.419 9.768", "Bi 2.265 6.302 9.629", "Bi 6.796 -3.855 12.885", "Bi 4.531 3.884 13.132", "Bi 9.062 -6.273 16.389", "Bi 6.796 1.449 16.250", "Bi 11.327 -8.718 19.327", "Bi 9.062 -0.928 19.461"]}}, "notes_on_the_results": {"doubts": ["The clean slab's relaxation reaches its held middle, whose bonds changed by up to 6.9% and whose forces reach 0.4 eV/Å. So a thicker slab may give a lower work."]}, "run_times": ["r²SCAN relaxation of the crystal, in VASP (2 atoms): 944 s on 16 vCPUs (AMD EPYC).", "a search of cuts and their faces on the learned potential PET-MAD (10 atoms): 78 s on 16 vCPUs (AMD EPYC).", "r²SCAN relaxation of a slab, in VASP (10 atoms): 2,200 s on 16 vCPUs (AMD EPYC).", "r²SCAN relaxation of a slab, from a shake, in VASP (10 atoms): 835 s on 16 vCPUs (Intel Xeon).", "r²SCAN single point of the closed cell, in VASP (10 atoms): 1,289 s on 16 vCPUs (AMD EPYC).", "r²SCAN single point of a slab, in VASP, 2 runs (10 atoms): 629 to 819 s each on 16 vCPUs (AMD EPYC).", "r²SCAN single point of a partly opened cut, in VASP, 11 runs (10 atoms): 1,181 to 2,295 s each on 16 vCPUs (AMD EPYC, Intel Xeon).", "PBEsol relaxation of the crystal, in VASP (2 atoms): 343 s on 16 vCPUs (AMD EPYC).", "PBEsol single point of the closed cell, in VASP (10 atoms): 716 s on 16 vCPUs (AMD EPYC).", "PBEsol single point of a slab, in VASP, 2 runs (10 atoms): 295 to 523 s each on 16 vCPUs (AMD EPYC, Intel Xeon).", "PBEsol single point of a partly opened cut, in VASP (10 atoms): 918 s on 16 vCPUs (AMD EPYC).", "RPBE relaxation of the crystal, in VASP (2 atoms): 421 s on 16 vCPUs (AMD EPYC).", "RPBE single point of the closed cell, in VASP (10 atoms): 510 s on 16 vCPUs (Intel Xeon).", "RPBE single point of a slab, in VASP, 2 runs (10 atoms): 493 to 540 s each on 16 vCPUs (AMD EPYC).", "RPBE single point of a partly opened cut, in VASP (10 atoms): 716 s on 16 vCPUs (Intel Xeon).", "r²SCAN+rVV10 single point of the closed cell, in VASP (10 atoms): 1,152 s on 16 vCPUs (AMD EPYC).", "r²SCAN+rVV10 single point of a slab, in VASP, 2 runs (10 atoms): 1,104 to 1,119 s each on 16 vCPUs (AMD EPYC).", "r²SCAN+rVV10 single point of a partly opened cut, in VASP (10 atoms): 2,055 s on 16 vCPUs (AMD EPYC).", "a search of faces in a wider cell on the learned potential PET-MAD, 4 runs (20 to 40 atoms): 129 to 621 s each on 16 vCPUs (AMD EPYC).", "r²SCAN phonons and stiffness of the unstrained crystal, in VASP (32 atoms): 7,834 s on 32 vCPUs (AMD EPYC)."]}